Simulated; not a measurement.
{"series": "Core levels of the products of the adsorption of HBr on α-cristobalite SiO₂(101)", "what_changes": "how the surface is ended", "about": "These values are gathered from the members' own records, and the series may have further members that aren't given here. A pair of members is compared in the methods that have both. The methods disagree on it if two put it in opposite orders, each by more than any stated margin, and it's otherwise too close to tell if one is within that margin. Signs are counted likewise. A percentage is null where the mean size is within the margin. Agreement between methods doesn't show that they're right.", "quantities": [{"quantity": "Br 3d5/2 binding energy from the clean face's vacuum level, in eV", "methods_and_checks": ["Plane-wave PAW DFT in VASP 6.6.1, as the difference of total energies with and without a core hole, corrected on a surface for the hole's periodic images. Each functional takes the same structure, which r²SCAN+rVV10 in our DFT code relaxed, mostly from a learned potential's proposal. Each element's binding energies are tied to one measured line, so the functionals' agreement on their size shows little, and it's their changes between members that test them. The runs have a frozen core, and on our test molecules r²SCAN's 2p shifts of Al, Si, P and S were on average 6 to 7% larger than all-electron PySCF's, by up to 0.6 eV, and some metals' were off by as large a share or more. A small shift whose initial- and final-state parts nearly cancel can be off by a larger one. A member with unlike atoms of an element gives the sort that its note names. Unless the quantity names an element, that atom can be of another element from one member to the next, as the one that binds comes first. Outside metals each face has its own zero, its vacuum level, so a change of binding energy between faces includes that of their potentials, and spectra wouldn't show it as it stands. Members can differ in their site and coverage, and their own records have the known errors."], "members": [{"member": "α-cristobalite SiO₂(101) with 4.9 NH₂ per nm²", "note": "3d5/2 of Br (which has no bond to the surface); its sort is unchecked against measurements", "r²SCAN": 71.44, "HSE06": 71.39, "PBEsol": 71.54}, {"member": "α-cristobalite SiO₂(101) with 4.9 OCH₃ per nm²", "note": "3d5/2 of Br, bonded to C of the surface; its sort is unchecked against measurements", "r²SCAN": 75.41, "HSE06": 75.41, "PBEsol": 75.45}], "agreement": {"margin": 0.1, "all methods": {"on_each_member's_sign": {"agree": 2, "disagree": 0}, "on_each_pair's_order": {"agree": 1, "disagree": 0}}, "HSE06 against r²SCAN": {"on_each_member's_sign": {"agree": 2, "disagree": 0}, "on_each_pair's_order": {"agree": 1, "disagree": 0}, "mean_difference": -0.025, "mean_absolute_difference_as_percent_of_the_mean_size": 0.0, "mean_absolute_difference_in_changes_between_members_as_percent_of_their_mean_size": 1.3}, "PBEsol against r²SCAN": {"on_each_member's_sign": {"agree": 2, "disagree": 0}, "on_each_pair's_order": {"agree": 1, "disagree": 0}, "mean_difference": 0.07, "mean_absolute_difference_as_percent_of_the_mean_size": 0.1, "mean_absolute_difference_in_changes_between_members_as_percent_of_their_mean_size": 1.5}}}, {"quantity": "shift from free HBr's Br bonded to H, in eV", "methods_and_checks": ["Plane-wave PAW DFT in VASP 6.6.1, as the difference of total energies with and without a core hole, corrected on a surface for the hole's periodic images. Each functional takes the same structure, which r²SCAN+rVV10 in our DFT code relaxed, mostly from a learned potential's proposal. Each element's binding energies are tied to one measured line, so the functionals' agreement on their size shows little, and it's their changes between members that test them. The runs have a frozen core, and on our test molecules r²SCAN's 2p shifts of Al, Si, P and S were on average 6 to 7% larger than all-electron PySCF's, by up to 0.6 eV, and some metals' were off by as large a share or more. A small shift whose initial- and final-state parts nearly cancel can be off by a larger one. A member with unlike atoms of an element gives the sort that its note names. Unless the quantity names an element, that atom can be of another element from one member to the next, as the one that binds comes first. Outside metals each face has its own zero, its vacuum level, so a change of binding energy between faces includes that of their potentials, and spectra wouldn't show it as it stands. Members can differ in their site and coverage, and their own records have the known errors."], "members": [{"member": "α-cristobalite SiO₂(101) with 4.9 NH₂ per nm²", "note": "3d5/2 of Br (which has no bond to the surface); counted from free HBr's Br bonded to H; its sort is unchecked against measurements", "r²SCAN": -5.92, "HSE06": -5.97, "PBEsol": -5.82}, {"member": "α-cristobalite SiO₂(101) with 4.9 OCH₃ per nm²", "note": "3d5/2 of Br, bonded to C of the surface; counted from free HBr's Br bonded to H; its sort is unchecked against measurements", "r²SCAN": -1.95, "HSE06": -1.95, "PBEsol": -1.91}], "agreement": {"margin": 0.1, "all methods": {"on_each_member's_sign": {"agree": 2, "disagree": 0}, "on_each_pair's_order": {"agree": 1, "disagree": 0}}, "HSE06 against r²SCAN": {"on_each_member's_sign": {"agree": 2, "disagree": 0}, "on_each_pair's_order": {"agree": 1, "disagree": 0}, "mean_difference": -0.025, "mean_absolute_difference_as_percent_of_the_mean_size": 0.6, "mean_absolute_difference_in_changes_between_members_as_percent_of_their_mean_size": 1.3}, "PBEsol against r²SCAN": {"on_each_member's_sign": {"agree": 2, "disagree": 0}, "on_each_pair's_order": {"agree": 1, "disagree": 0}, "mean_difference": 0.07, "mean_absolute_difference_as_percent_of_the_mean_size": 1.8, "mean_absolute_difference_in_changes_between_members_as_percent_of_their_mean_size": 1.5}}}]}